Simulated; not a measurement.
{"fragment": "C", "formula": "C", "covered_by": "CO*, 10 in the cell, or 9.1 a nm²", "face": "Ir(211)", "about": "Part of a network of reactions for the thermal atomic layer deposition of Ir on itself. The slab was cut from the crystal at rev-vdW-DF2's lattice (a = 3.859 Å), and is 8.5 Å thick, with its lowest 50% of atoms held. It has (111) terraces three atoms wide, between (100) steps. In rev-vdW-DF2's tests of this slab with Cl, CO and an adatom, a finer k-mesh than the energies' moved an energy of adsorption by up to 0.008 eV (0.4%), a wider cell (where the site was the same) by 0.009 eV (0.5%), and more held layers by 0.02 eV (1.2%), where the percentages are of those energies' mean size.", "method": "Plane-wave PAW DFT in our DFT code. rev-vdW-DF2 made the structures and vibrations, from starts that learned potentials proposed, and r²SCAN+rVV10, optB88-vdW and RPBE are single points on those structures. optB88-vdW is close kin to rev-vdW-DF2, so their agreement shows little. RPBE has no dispersion, so it binds large fragments too weakly, to the slab and to each other. A star marks what is adsorbed. Energies are electronic, with no zero-point energy unless they say so. PET-MAD ran with D3 dispersion. The slab is Ir72, with its lowest 36 atoms held, in a cell of 1.09 nm² by 25 Å, with a dipole correction. Its k-mesh is 2×2 shifted for structures and 3×3 shifted for energies, which are extrapolated from a Gaussian smearing of 0.2 eV. Each energy had a search for lower electronic states. rev-vdW-DF2's also tested for a magnet, and the other methods have spin only where it found one. In a bond or a structure the slab's atoms are marked (s) and the layer's (l), and z is from the slab's highest atom under the layer alone. Atoms count as bonded within 1.22 times the sum of their covalent radii plus 0.1 Å, and hollows of different stacking aren't told apart. Wavenumbers are with the slab held still, so by the reduced mass the stretch of a bond to one of its atoms is too low, by up to about half where that atom is much the lighter. The layer is held still too, so the stretch of a heavy atom's bond to one of its light atoms can be several times too low. The layer's copies are spectators, and whatever the equation names is added to them. Every structure has that same count, which stay whole on the slab but are arranged anew, and its energy is taken against the layer alone, as its own search arranged it, which needn't be the lowest way. What is added can squeeze the spectators into the rest of a small cell, which can cost more than on a wide face at this coverage. Only a metal atom that is added, bare or in a complex, may bond to spectators, and not if one of its ligands is their like. Any other bond to one counts as another species, and so as another step. Whether such a layer would form, or last at a process's temperature, isn't tested here.", "the_layer_alone_in_rev-vdW-DF2": {"copies_by_their_bonds": {"C to 1 Ir": 10}}, "known_errors": ["Against 9 binding energies of H, O and small molecules on Ru, Rh and Ir, derived from measurements, the mean absolute error was 0.33 eV (29% of the mean size) in rev-vdW-DF2, 0.49 (43%) in r²SCAN+rVV10, 0.33 (29%) in optB88-vdW and 0.29 (25%) in RPBE. In rev-vdW-DF2, all of them were too strong. RPBE's error is mostly that of NH₃ and two alkanes, which it binds too weakly or not at all. In rev-vdW-DF2, 7 differences between them of over 0.2 eV (0.61 on average) were 25% off, and 100% had the right sign. So rev-vdW-DF2 missed our pass mark (0.2 eV and 25%, with differences under 50% off and 85% right in sign). Trends between faces are barely tested. No measured case had a halogen, a precursor or a large ligand, or was on Mo or a compound.", "That check is of clean faces. Among spectators only two values were checked, water's binding among O on Ru and CO's barrier to burning among O on Rh (with 0.44 of a layer, against the measured 0.5), and the mean absolute error was 0.18 eV (20% of the mean size) in rev-vdW-DF2, 0.33 (37%) in r²SCAN+rVV10, 0.18 (21%) in optB88-vdW and 0.27 (30%) in RPBE. These are too few for a pass.", "A lower arrangement may exist. A fragment that is no step's reactant has seldom had such a start.", "Of 161 random states and tops on covered faces, a search twice as long from another seed found one lower by over 0.1 eV for 29 (18%), by 1.12 eV at most, and only a higher one for 25. It found one for 1 of the 2 that had none.", "In 14 random cases with no spin in the narrower cells, VASP's r²SCAN+rVV10 gave the saddles' heights over their two ends within 0.008 eV of this program's on average (1.0% of their mean size), and 0.04 eV at worst."], "search": "The learned potential PET-MAD relaxed 68 starts, and then 32 changes to the lowest. Some were set aside, as a spectator broke up (8 starts); it bonded to a spectator (4 starts). Another learned potential relaxed the lowest again. DFT relaxed 3 of the proposed structures.", "reaction": "CH4(g) → C* + 2 H2(g)", "its_energy_eV": {"covered": {"rev-vdW-DF2": 1.73, "r²SCAN+rVV10": 1.77, "optB88-vdW": 1.87, "RPBE": 2.13, "range": "0.40 eV, 21% of their mean size (0.14 eV without RPBE)", "signs": "agree"}, "clean": {"rev-vdW-DF2": 1.27, "r²SCAN+rVV10": 1.29, "optB88-vdW": 1.32, "RPBE": 1.58}}, "rise_from_the_clean_face_eV": {"rev-vdW-DF2": 0.46, "r²SCAN+rVV10": 0.49, "optB88-vdW": 0.55, "RPBE": 0.55, "range": "0.09 eV, 18% of their mean size (0.09 eV without RPBE)", "signs": "agree"}, "in_rev-vdW-DF2": {"bonded": "C to 5 Ir", "bonded_on_the_clean_face": "C to 3 Ir", "bonds_to_the_slab_Å": {"C1–Ir(s)": [2.0, 2.02, 2.02, 2.04, 2.12]}, "bader_charge_e": -0.6, "work_function_eV": {"the_layer_alone": 6.43, "with_it": 6.37}, "wavenumbers_cm-1": "406 598 652", "to_the_nearest_spectators_Å": ["C1–C(l) 3.07", "C1–C(l) 3.24", "C1–C(l) 3.28"], "structure_Å": "C1 0.00 0.00 -0.59; Ir(s) -0.77 -0.97 -2.31; Ir(s) -0.40 1.74 -1.50; Ir(s) 1.79 -0.06 -1.51; Ir(s) -1.92 -0.11 0.12; Ir(s) 0.32 -1.87 0.12; C(l) 1.51 2.06 1.12; C(l) 0.40 -1.94 1.97; C(l) -2.04 -0.26 1.97"}, "run_times": ["a search for a fragment's layers with the learned potential PET-MAD (116 atoms): 2,679 s on 16 vCPUs (AMD EPYC).", "anneals by molecular dynamics, and relaxations with a learned potential, and not DFT (92 atoms): 145 s on one shared H100.", "relaxations with a learned potential, and not DFT, 2 runs (92 to 93 atoms): 1 to 2 s each on one shared H100.", "rev-vdW-DF2 relaxation of a slab in our DFT code, 8 runs (92 to 93 atoms): 121 to 552 s each on 16 vCPUs (AMD EPYC, Intel Xeon).", "rev-vdW-DF2 single point on a slab in our DFT code, with a search for lower electronic states, 3 runs (92 to 93 atoms): 45 to 515 s each on 16 vCPUs (AMD EPYC, Intel Xeon).", "a search for a fragment's poses with the learned potential PET-MAD (73 atoms): 46 s on 16 vCPUs (AMD EPYC).", "a search for a fragment's poses among spectators with the learned potential PET-MAD (93 atoms): 251 s on 16 vCPUs (AMD EPYC).", "r²SCAN+rVV10 single point on a slab in our DFT code, with a search for lower electronic states, 2 runs (92 to 93 atoms): 243 to 270 s each on 16 vCPUs (AMD EPYC, Intel Xeon).", "optB88-vdW single point on a slab in our DFT code, with a search for lower electronic states, 2 runs (92 to 93 atoms): 68 to 72 s each on 16 vCPUs (AMD EPYC).", "RPBE single point on a slab in our DFT code, with a search for lower electronic states, 2 runs (92 to 93 atoms): 74 to 129 s each on 16 vCPUs (AMD EPYC, Intel Xeon).", "rev-vdW-DF2 force constants of an adsorbate by finite differences in our DFT code (93 atoms): 112 s on 16 vCPUs (AMD EPYC)."]}